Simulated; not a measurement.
{"formula": "Am2AtBr3", "space_group": "P6_3mc", "property": "Bader charges", "method": {"name": "r²SCAN+rVV10, with Bader's analysis of the density", "program": "our DFT code", "known_error": "In our tests on over 100 crystals, our DFT code's and VASP's mean charges of an element differed by 0.01 e in the median, and by about 0.3 e at most, in perchlorates, where our DFT code's match a calculation with all the electrons."}, "notes": ["Sites are numbered by element in the order of the structure's list, and are given only where an element's atoms differ by 0.05 e or more.", "A Bader charge is not an oxidation state: in a salt it's usually smaller, and in an alloy it also counts how the atoms share the space.", "Our own script averages the atoms' charges, and gives any maximum of the density on a bond between two like atoms of a non-metal or metalloid to those atoms.", "The values leave out spin–orbit coupling.", "The remaining notes are on the crystal's structure and ground state.", "Nearly all the compounds of Am and At from which the hull is built are copies of like elements' compounds, so a missing competing phase is likelier than usual.", "Spin–orbit coupling, left out unless a result names it, is strong in At. In our r²SCAN tests it raised four astatides' formation energies by 0.2 eV per At atom, lowered KAtF₄'s by as much, and narrowed the astatides' gaps by up to 0.9 eV.", "A partly filled 5f shell has several states in r²SCAN, and a calculation can end in one that is up to 0.1 eV per atom above the lowest, with another gap and another ranking of the magnetic orders. In our tests against measurement, r²SCAN bound trivalent americium too weakly, by about 0.8 eV for each Am atom, and tetravalent by 0.4. So it can make americium divalent where it really isn't.", "The ground state's moments on americium are the spins alone, without the orbital moments that spin–orbit coupling brings. In trivalent americium, the usual kind, the orbital moment cancels the spin, so americium may really have no moment.", "r²SCAN puts the filled 5f levels of americium too high and the empty ones too low, so the real gap may be much wider than r²SCAN's, as it was by 1.5 to 2 eV in our tests of three dioxides.", "The ground state's two gaps alone don't show whether spin–orbit coupling has inverted the bands.", "With spin–orbit coupling a gap in r²SCAN+rVV10 is usually too narrow, unless the bands are inverted, so it needn't be nearer the real one than the gap without.", "r²SCAN+rVV10 can choose the wrong magnetic order, or give one to a crystal that really has none."], "caution": "The crystal's structure or ground state is in some doubt; see the notes after the results.", "structure": {"cell": {"a": 4.477, "c": 25.694}, "sites": [["Am", "2b", "1/3", "2/3", 0], ["Am", "2b", "1/3", "2/3", 0.266], ["At", "2b", "1/3", "2/3", 0.5802], ["Br", "2a", 0, 0, 0.2049], ["Br", "2a", 0, 0, 0.4404], ["Br", "2b", "1/3", "2/3", 0.8277]], "relaxed_in": "r²SCAN+rVV10", "starting_structure": "a guess, made by putting other elements into another crystal's structure, with its cell estimated from like compounds, by learned potentials and a fit to DFT's volumes"}, "values": {"mean_charges_e": {"Am": 1.44, "At": -0.64, "Br": -0.75}, "charges_of_unlike_sites_e": {"Am1": 1.4, "Am2": 1.49}, "mean_basin_volumes_Å3": {"Am": 24.8, "At": 52.6, "Br": 39.8}}, "ground_state": {"method": "r²SCAN+rVV10", "program": "our DFT code", "energy_above_hull_meV_per_atom": 74, "magnetic_order": "ferromagnetic", "kind_of_order_is_decided_in_this_method": false}, "notes_on_the_results": {"notes": ["The remaining notes are on the crystal's structure and ground state.", "The magnetic order is undecided, since the lowest states are too close to rank with confidence."]}, "run_times": {"this_property": ["Our DFT code, r²SCAN+rVV10 single point with Bader charges (12 atoms, 162 k-points, spin-polarised): 2.2 min on 16 vCPUs (Intel Xeon)."]}}